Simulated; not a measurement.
{"material": "amorphous Al₀.₉Si₀.₁O₁.₅₅ on SiGe", "family": "amorphous insulators on silicon, germanium and other cubic channels", "design": {"channel": "SiGe", "host": "Al", "guest": "Si", "share": 0.1, "nitrogen": 0}, "what": "one cell of amorphous Al₀.₉Si₀.₁O₁.₅₅", "formula": "Al44O76Si5", "method": "Quenched from the melt with the learned potential PET-MAD, which also gave the vibrations, and relaxed with its cell in r²SCAN (our DFT code). The gap with vibrations is from one snapshot, so its difference from the gap at rest is noisy. A gap is at Γ. It passes over one filled level for every 20 anions, and up to as many empty ones that are spread over fewer than ten atoms. Our DFT code is version 0.2.0, and VASP is version 6.6.1, in our patched build r10. PET-MAD gives forces in two ways, as the gradient of its energy and by a quicker direct prediction, which needn't agree with it. This cell was quenched with the gradient, and the glasses in the method's own check against measurements with the direct forces. The optical permittivity is from r²SCAN in VASP.", "check_against_measurements": {"summary": "This method failed its check, against internal photoemission from one group on 12 channels and photoemission from seven groups on silicon. Between channels, a change in the insulator's conduction edge over the channel's valence edge was 0.68 eV off (root mean square), where 0.5 was allowed and predicting no change gives 0.70. A change of insulator was 0.69 eV off for electrons, against 0.64, and 0.87 for holes, against 0.92. Without silica, both were about twice as far off as predicting no change. Against internal photoemission, the conduction edges of insulators other than silica lay 0.5 eV too low on silicon, on average, and 0.5 eV too high on germanium. Barriers for holes were 0.7 eV too high on average, and Al₂O₃'s and HfO₂'s on silicon 0.9 to 2.3 eV too high. Nine of the alloy channels weren't compared, SiGe among them. The channel's gap, which the barrier for electrons subtracts, is unchecked, as are the density, the permittivity and the bonds.", "properties": {}}, "caveats": ["By our own rule, a cell is partly crystallised if its cations' strongest Bragg peak is over half a perfect crystal's. Glassy ones have 0.15 to 0.4 of it, and some lie between.", "The hybrid's gaps of these glasses can miss those of real films by about 2 eV either way. Silica's is 9.9 eV against a measured 8.9 (Afanas'ev and Stesmans, 2000)."], "quench_ps": 13.8, "partly_crystallised": false, "density_g_cm3": 2.668, "optical_permittivity_zz": 2.455, "gap_ev": {"r2scan": 4.588, "hse06": 5.644, "dielectric_dependent_pbe0": 7.986, "dielectric_dependent_pbe0_with_vibrations": 7.636}, "cations": {"Al": {"anions_around": 4.432, "median_bond_angstrom": 1.804}, "Si": {"anions_around": 4.0, "median_bond_angstrom": 1.631}}, "largest_force_left_ev_angstrom": 0.034, "structure_from_learned_potential": {"lattice_angstrom": [[11.651, 0.0, 0.0], [0.0, 11.651, 0.0], [0.0, 0.0, 11.651]], "sites_fractional": [["Al", 0.1617, 0.4565, 0.9422], ["O", 0.6353, 0.7521, 0.6749], ["O", 0.5681, 0.0358, 0.9899], ["O", 0.8139, 0.1001, 0.9703], ["Al", 0.102, 0.0216, 0.8062], ["Al", 0.0259, 0.2986, 0.8488], ["O", 0.7762, 0.8675, 0.513], ["Al", 0.609, 0.8928, 0.9716], ["Al", 0.3144, 0.5999, 0.7101], ["Al", 0.8535, 0.1269, 0.3887], ["Al", 0.3159, 0.4545, 0.4802], ["O", 0.6144, 0.5223, 0.6259], ["O", 0.6588, 0.2951, 0.5736], ["O", 0.9837, 0.6408, 0.3914], ["O", 0.1192, 0.2909, 0.5379], ["Al", 0.7143, 0.8967, 0.2221], ["Al", 0.446, 0.0719, 0.0812], ["O", 0.0096, 0.5078, 0.5656], ["Al", 0.8639, 0.9606, 0.9269], ["Al", 0.1038, 0.4177, 0.648], ["O", 0.0044, 0.7062, 0.1487], ["Al", 0.1689, 0.2513, 0.3942], ["O", 0.051, 0.1442, 0.1036], ["O", 0.2093, 0.7858, 0.0349], ["O", 0.1398, 0.9345, 0.1736], ["O", 0.6293, 0.9218, 0.3418], ["O", 0.2436, 0.4884, 0.6194], ["Si", 0.6742, 0.947, 0.4691], ["O", 0.4417, 0.5633, 0.7977], ["O", 0.1534, 0.8898, 0.7478], ["O", 0.1193, 0.4133, 0.8032], ["O", 0.2742, 0.5491, 0.9608], ["O", 0.8217, 0.4516, 0.3884], ["Al", 0.0395, 0.2967, 0.1397], ["O", 0.1235, 0.3255, 0.009], ["O", 0.8278, 0.813, 0.2583], ["O", 0.7609, 0.2297, 0.3353], ["O", 0.033, 0.775, 0.914], ["O", 0.8907, 0.2775, 0.1448], ["Al", 0.0021, 0.8205, 0.7701], ["Al", 0.2524, 0.9325, 0.0665], ["O", 0.5413, 0.8012, 0.8772], ["O", 0.6084, 0.3559, 0.7894], ["Al", 0.8884, 0.5463, 0.4725], ["Al", 0.5817, 0.4994, 0.7693], ["Al", 0.3768, 0.5281, 0.0716], ["Si", 0.6311, 0.2471, 0.7048], ["Al", 0.8117, 0.3797, 0.0664], ["Al", 0.501, 0.8199, 0.626], ["Al", 0.2725, 0.8411, 0.6664], ["O", 0.6473, 0.6078, 0.8615], ["O", 0.6023, 0.5653, 0.4196], ["O", 0.1015, 0.1676, 0.8602], ["O", 0.175, 0.7035, 0.53], ["O", 0.8002, 0.644, 0.5441], ["O", 0.4397, 0.3829, 0.5512], ["Al", 0.6473, 0.6505, 0.5518], ["O", 0.8626, 0.5229, 0.0676], ["O", 0.9389, 0.1671, 0.5008], ["Al", 0.9076, 0.082, 0.1297], ["Al", 0.6729, 0.1234, 0.0648], ["O", 0.7304, 0.0762, 0.4673], ["O", 0.9847, 0.2927, 0.698], ["O", 0.1637, 0.9908, 0.9509], ["O", 0.2047, 0.6698, 0.7834], ["Al", 0.9553, 0.7555, 0.2931], ["Al", 0.5809, 0.4271, 0.5082], ["O", 0.5724, 0.9496, 0.5657], ["Al", 0.0554, 0.8385, 0.0558], ["Al", 0.8439, 0.7764, 0.605], ["O", 0.299, 0.498, 0.1909], ["O", 0.7451, 0.1843, 0.7544], ["O", 0.3815, 0.5781, 0.4342], ["O", 0.5391, 0.1855, 0.1337], ["Si", 0.022, 0.2038, 0.5992], ["O", 0.3058, 0.308, 0.4079], ["Al", 0.0812, 0.9961, 0.2984], ["O", 0.3988, 0.9337, 0.6737], ["Al", 0.4045, 0.2443, 0.5003], ["Al", 0.1778, 0.4543, 0.2538], ["O", 0.9893, 0.8164, 0.6107], ["Si", 0.489, 0.6498, 0.3942], ["Si", 0.9868, 0.5733, 0.0939], ["O", 0.158, 0.0962, 0.397], ["O", 0.9442, 0.0639, 0.2835], ["Al", 0.468, 0.0582, 0.6084], ["O", 0.3019, 0.1068, 0.0607], ["Al", 0.7853, 0.227, 0.8869], ["Al", 0.7264, 0.3754, 0.3091], ["O", 0.4015, 0.9176, 0.1112], ["Al", 0.0968, 0.8249, 0.5058], ["O", 0.5258, 0.1588, 0.7024], ["Al", 0.1615, 0.1392, 0.0011], ["O", 0.6916, 0.2709, 0.0024], ["O", 0.376, 0.7279, 0.6543], ["O", 0.0968, 0.0931, 0.646], ["O", 0.5928, 0.3455, 0.3786], ["Al", 0.1057, 0.5894, 0.4759], ["O", 0.0653, 0.5702, 0.9773], ["O", 0.8504, 0.7551, 0.7555], ["Al", 0.6445, 0.2086, 0.441], ["O", 0.4522, 0.6646, 0.0459], ["O", 0.6894, 0.4007, 0.1653], ["O", 0.5322, 0.7428, 0.4925], ["O", 0.0483, 0.4782, 0.1771], ["Al", 0.168, 0.685, 0.9268], ["O", 0.1794, 0.4862, 0.3997], ["O", 0.2159, 0.9133, 0.5355], ["O", 0.4735, 0.7123, 0.2742], ["Al", 0.4772, 0.7811, 0.1457], ["O", 0.7433, 0.8724, 0.907], ["O", 0.7522, 0.0391, 0.1637], ["Al", 0.5726, 0.3328, 0.093], ["O", 0.9383, 0.9403, 0.058], ["O", 0.6162, 0.8394, 0.1146], ["O", 0.1291, 0.3045, 0.2623], ["O", 0.4744, 0.4222, 0.0375], ["Al", 0.5046, 0.6587, 0.9033], ["O", 0.0444, 0.8629, 0.3682], ["Al", 0.7058, 0.7475, 0.8116], ["Al", 0.206, 0.0591, 0.5415], ["O", 0.3283, 0.1344, 0.5758], ["O", 0.8921, 0.3274, 0.917], ["O", 0.9572, 0.9676, 0.8105], ["O", 0.5097, 0.1441, 0.4687]]}, "structure_after_r2scan": {"lattice_angstrom": [[11.696, -0.077, -0.115], [-0.077, 11.635, -0.059], [-0.115, -0.059, 11.636]], "sites_fractional": [["Al", 0.162, 0.4584, 0.9425], ["O", 0.6367, 0.7561, 0.6785], ["O", 0.5673, 0.0329, 0.9873], ["O", 0.8113, 0.0953, 0.9656], ["Al", 0.1009, 0.0196, 0.8067], ["Al", 0.0304, 0.2953, 0.8541], ["O", 0.7766, 0.8737, 0.518], ["Al", 0.605, 0.8892, 0.9679], ["Al", 0.3109, 0.6036, 0.7123], ["Al", 0.8513, 0.1278, 0.3864], ["Al", 0.3149, 0.456, 0.4824], ["O", 0.6149, 0.5263, 0.6268], ["O", 0.6588, 0.3003, 0.5716], ["O", 0.982, 0.6419, 0.3921], ["O", 0.1165, 0.2915, 0.5408], ["Al", 0.7159, 0.8963, 0.2211], ["Al", 0.4492, 0.0682, 0.0806], ["O", 0.0092, 0.5084, 0.5661], ["Al", 0.8622, 0.9561, 0.9237], ["Al", 0.1039, 0.4186, 0.6496], ["O", 0.0039, 0.7051, 0.1492], ["Al", 0.1642, 0.2532, 0.396], ["O", 0.0518, 0.1437, 0.1036], ["O", 0.2125, 0.7852, 0.0395], ["O", 0.1426, 0.9371, 0.1774], ["O", 0.6319, 0.92, 0.3406], ["O", 0.2432, 0.4893, 0.6199], ["Si", 0.6743, 0.9491, 0.4695], ["O", 0.4399, 0.5641, 0.7969], ["O", 0.159, 0.8912, 0.7507], ["O", 0.1206, 0.4119, 0.8032], ["O", 0.276, 0.5494, 0.964], ["O", 0.8186, 0.455, 0.3893], ["Al", 0.0389, 0.2962, 0.1372], ["O", 0.1174, 0.3288, 0.0067], ["O", 0.8266, 0.8111, 0.259], ["O", 0.7602, 0.2322, 0.3353], ["O", 0.036, 0.7737, 0.9134], ["O", 0.8905, 0.2698, 0.1427], ["Al", 0.0086, 0.8163, 0.7694], ["Al", 0.257, 0.9305, 0.0746], ["O", 0.5175, 0.8072, 0.8804], ["O", 0.61, 0.361, 0.7882], ["Al", 0.8871, 0.55, 0.474], ["Al", 0.5784, 0.503, 0.7686], ["Al", 0.3798, 0.524, 0.0734], ["Si", 0.6313, 0.2527, 0.7022], ["Al", 0.8137, 0.3748, 0.0649], ["Al", 0.5018, 0.8231, 0.6305], ["Al", 0.276, 0.8488, 0.6662], ["O", 0.6444, 0.6141, 0.8627], ["O", 0.5992, 0.5684, 0.4203], ["O", 0.1067, 0.1629, 0.8642], ["O", 0.1754, 0.7035, 0.5278], ["O", 0.799, 0.6481, 0.5434], ["O", 0.4411, 0.3858, 0.5498], ["Al", 0.6467, 0.6543, 0.5532], ["O", 0.8652, 0.5179, 0.0658], ["O", 0.9383, 0.1639, 0.501], ["Al", 0.9068, 0.0842, 0.1285], ["Al", 0.6736, 0.121, 0.0614], ["O", 0.7283, 0.0798, 0.4656], ["O", 0.9842, 0.286, 0.7027], ["O", 0.1518, 0.98, 0.9604], ["O", 0.2, 0.6651, 0.7868], ["Al", 0.9548, 0.7541, 0.2898], ["Al", 0.5811, 0.4303, 0.5065], ["O", 0.5729, 0.9524, 0.5643], ["Al", 0.0612, 0.8505, 0.0487], ["Al", 0.8477, 0.7803, 0.6034], ["O", 0.3019, 0.4911, 0.1909], ["O", 0.7428, 0.1864, 0.7503], ["O", 0.3787, 0.5796, 0.4342], ["O", 0.5424, 0.1837, 0.1313], ["Si", 0.0215, 0.2017, 0.6012], ["O", 0.3017, 0.3091, 0.4107], ["Al", 0.0787, 0.9967, 0.2994], ["O", 0.4025, 0.9389, 0.6724], ["Al", 0.4042, 0.246, 0.4994], ["Al", 0.1801, 0.4525, 0.2533], ["O", 0.9933, 0.8165, 0.6098], ["Si", 0.4862, 0.6516, 0.3959], ["Si", 0.9886, 0.5727, 0.0942], ["O", 0.1545, 0.098, 0.3987], ["O", 0.9428, 0.0647, 0.2829], ["Al", 0.4694, 0.0608, 0.6037], ["O", 0.3039, 0.098, 0.0582], ["Al", 0.7867, 0.223, 0.8843], ["Al", 0.7248, 0.3765, 0.308], ["O", 0.406, 0.9174, 0.1181], ["Al", 0.0979, 0.8238, 0.5037], ["O", 0.5242, 0.1658, 0.6973], ["Al", 0.1613, 0.129, 0.0055], ["O", 0.6925, 0.2677, 0.9982], ["O", 0.3737, 0.7326, 0.6598], ["O", 0.098, 0.0922, 0.6468], ["O", 0.5922, 0.3477, 0.376], ["Al", 0.1045, 0.588, 0.4748], ["O", 0.0665, 0.5701, 0.9787], ["O", 0.8567, 0.7512, 0.7532], ["Al", 0.6436, 0.2112, 0.4387], ["O", 0.4572, 0.6597, 0.0496], ["O", 0.6928, 0.3981, 0.1625], ["O", 0.5296, 0.7441, 0.4971], ["O", 0.0497, 0.477, 0.1774], ["Al", 0.1686, 0.6846, 0.9306], ["O", 0.1778, 0.4856, 0.3995], ["O", 0.2156, 0.9152, 0.5361], ["O", 0.472, 0.7148, 0.2766], ["Al", 0.4803, 0.7799, 0.1468], ["O", 0.7387, 0.8667, 0.9032], ["O", 0.7525, 0.0387, 0.1618], ["Al", 0.5751, 0.3301, 0.089], ["O", 0.9362, 0.9405, 0.0564], ["O", 0.618, 0.8376, 0.1118], ["O", 0.1283, 0.3032, 0.2616], ["O", 0.4753, 0.4185, 0.0368], ["Al", 0.501, 0.6623, 0.9042], ["O", 0.0431, 0.8633, 0.3674], ["Al", 0.7167, 0.7415, 0.8085], ["Al", 0.2049, 0.0611, 0.5418], ["O", 0.3295, 0.1354, 0.5731], ["O", 0.8946, 0.3222, 0.9178], ["O", 0.9574, 0.9627, 0.8094], ["O", 0.5083, 0.1469, 0.4647]]}, "run_times": ["r²SCAN and HSE06 on the channel's crystal in our DFT code (8 atoms): 40 s on 16 vCPUs (AMD EPYC).", "melt and quench of the insulator on the channel with PET-MAD, 10 runs (247 atoms): 710 to 1,237 s each on 16 vCPUs (AMD EPYC, Intel Xeon).", "r²SCAN relaxation of the stack in our DFT code, 10 runs (247 atoms): 106 to 240 s each on 16 vCPUs (AMD EPYC).", "melt, quench and vibrations of the glass with PET-MAD, on its energy's gradient, 6 runs (125 atoms): 4,463 to 4,611 s each on 4 vCPUs (AMD EPYC).", "r²SCAN relaxation of the glass in our DFT code, 6 runs (125 atoms): 143 to 1,448 s each on 16 vCPUs (AMD EPYC, Intel Xeon).", "levels of the glass in our DFT code, once with HSE06 and twice with dielectric-dependent PBE0, 6 runs (125 atoms): 157 to 767 s each on 16 vCPUs (AMD EPYC, Intel Xeon)."]}